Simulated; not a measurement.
{"formula": "Ba3Sb2O8", "space_group": "R-3m", "property": "dielectric response", "method": {"name": "r²SCAN perturbation theory, at 0 K", "program": "dft", "known_error": "In our tests against measurements, in r²SCAN, electronic permittivities of main-group and closed-shell compounds were typically 4% too high (65 crystals)."}, "notes": ["The indices and the reflectance, at normal incidence, hold well below the gap and above the vibrations, and the polarisability is by Clausius and Mossotti's relation. A single permittivity is a mean over directions, and the single index and the reflectance follow from the mean electronic permittivity. The principal indices are listed lowest first, and the birefringence is their spread.", "Tensors have x along a and y in the plane of a and b, and a Born tensor is that of the atom at its site's listed position, with a row for each direction of the field. An element's sites are numbered in the structure's order.", "The listed frequencies are harmonic, at Γ and transverse, with each degenerate set given once, and a negative one is imaginary. Stability away from Γ wasn't calculated.", "The values leave out spin–orbit coupling.", "The remaining notes are on the crystal's structure and ground state.", "The gap in r²SCAN is typically 20 to 30% too narrow, by our tests."], "values": {"static_permittivity": null, "electronic_permittivity": 3.48, "ionic_permittivity": null, "refractive_index": 1.87, "principal_refractive_indices": [1.851, 1.851, 1.896], "birefringence": 0.045, "reflectance_below_the_gap": 0.091, "electronic_polarisability_Å3_per_formula_unit": 24.7, "static_permittivity_tensor": null, "electronic_permittivity_tensor": [[3.43, 0, 0], [0, 3.43, 0], [0, 0, 3.59]], "born_charges_e": [{"site": "Ba1", "mean": 2.7, "tensor": [[2.64, 0, 0], [0, 2.64, 0], [0, 0, 2.81]]}, {"site": "Ba2", "mean": 2.91, "tensor": [[2.64, 0, 0], [0, 2.64, 0], [0, 0, 3.46]]}, {"site": "Sb", "mean": 3.43, "tensor": [[3.41, 0, 0], [0, 3.41, 0], [0, 0, 3.49]]}, {"site": "O1", "mean": -1.89, "tensor": [[-1.44, 0, 0], [0, -1.44, 0], [0, 0, -2.79]]}, {"site": "O2", "mean": -1.93, "tensor": [[-2.16, 0.33, 0.23], [0.33, -1.78, -0.13], [0.28, -0.16, -1.86]]}], "infrared_active_frequencies_cm-1": [-30, 69, 122, 145, 160, 248, 265, 287, 717, 735, 772], "permittivity_that_each_adds": null, "other_optical_frequencies_cm-1": [-46, 63, 85, 91, 99, 137, 158, 239, 292, 387, 716, 743, 763], "highest_polar_longitudinal_frequency_cm-1": 813}, "structure": {"cell": {"a": 6.07, "c": 21.451}, "sites": [["Ba", "3a", 0, 0, 0], ["Ba", "6c", 0, 0, 0.2004], ["Sb", "6c", 0, 0, 0.4059], ["O", "6c", 0, 0, 0.3186], ["O", "18h", 0.1646, 0.8354, 0.1017]], "relaxed_in": "r²SCAN", "starting_structure": "a calculated one, made by putting other elements into a structure from the Materials Project or the Crystallography Open Database and relaxing it with the learned potential PET-OMat"}, "ground_state": {"method": "r²SCAN", "program": "dft", "energy_above_hull_meV_per_atom": 60, "magnetic_order": "none"}, "notes_on_the_results": {"notes": ["The static permittivity is too unsure to count as a result. A vibration at Γ is imaginary, at 46i cm⁻¹, so in r²SCAN the crystal would distort, unless zero-point motion or heat holds it. The ions' response holds only at a minimum. Moving the atoms along the vibration at 46i cm⁻¹ would lower the space group to R-3. From the electrons and the real vibrations alone, the static permittivity would be 23.0 in the plane of a and b and 10.5 along c, with a mean of 18.9. That leaves out a polar vibration that came out imaginary or at zero, so a real crystal's value may be far higher for a field along that vibration's dipole.", "The lowest optical vibration's kinetic energy is 100% O, and the highest one's 97% O.", "By site, the lowest vibration's kinetic energy is 100% O2.", "The structure's symmetry forbids piezoelectricity."]}, "run_times": {"this_property": ["r²SCAN DFPT Γ-point phonons, permittivity and Born charges with their ground state (13 atoms, 50 k-points, further k-points of its own for the field's response): 25 s on 16 vCPUs (Intel Xeon)."]}}